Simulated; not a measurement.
{"formula": "Mg4Pd3Au2", "space_group": "C2/m", "property": "relaxed structure and formation energy", "method": {"name": "r²SCAN", "program": "dft", "known_error": "On alloys and other crystals with few anions or none in our tests, it missed measured formation enthalpies by 0.05 eV per atom and volumes by 1.5% on average. Its competing phases and elements may have used any of our builds. Put on one zero, their energies agreed within 0.13 meV per atom in nine of ten, but about one magnetic run in fifty ended in another state."}, "notes": ["A learned potential took the relaxation's first steps, and DFT finished it. No distortion of lower symmetry was looked for, except any that an order of spins or orbitals brings, so the crystal may be unstable against one.", "The values with spin–orbit coupling rest on a further run, with no atom moved. All the others leave it out.", "The hull is built from a list of measured and predicted phases of these elements, in the same method. Most of those were relaxed by a learned potential and then loosely by DFT, which in a few left the potential's cell as it was.", "In our tests the cohesive energies of 22 transition metals missed by 0.4 eV per atom on average, and a compound carries its elements' errors in proportion.", "The states at the Fermi level are averaged over about 0.1 eV.", "A label such as Mg1 counts that element's sites, in the structure's order.", "The formation energy is relative to hcp Mg, fcc Pd (ferromagnetic in r²SCAN, unlike the real metal; the moments lower that metal by about 10 meV per Pd atom) and fcc Au.", "Our list of phases has no other structure of this formula, so none was compared."], "structure": {"cell": {"a": 8.43, "b": 4.199, "c": 8.442, "beta": 100.41}, "sites": [["Mg", "4i", 0.0171, 0, 0.3377], ["Mg", "4i", 0.34, 0, 0.111], ["Pd", "2a", 0, 0, 0], ["Pd", "4i", 0.3368, 0, 0.4348], ["Au", "4i", 0.3235, 0, 0.7796]], "relaxed_in": "r²SCAN", "before_relaxation": {"source": "a calculated one from the Alexandria database", "space_group": "C2/m", "cell": {"a": 8.616, "b": 4.22, "c": 8.483, "beta": 101.2}, "sites": [["Mg", "4i", 0.0198, 0, 0.3394], ["Mg", "4i", 0.3415, 0, 0.1111], ["Pd", "2a", 0, 0, 0], ["Pd", "4i", 0.3381, 0, 0.4344], ["Au", "4i", 0.3222, 0, 0.7794]]}}, "values": {"formation_energy_eV_per_atom": -0.604, "energy_above_hull_meV_per_atom": 51, "cohesive_energy_eV_per_atom": 3.49, "band_gap_eV": 0.0, "states_at_fermi_level_per_eV_per_atom": 0.27, "unenhanced_sommerfeld_coefficient_mJ_per_K2_per_mol_of_atoms": 0.64, "density_g_per_cm3": 9.16, "volume_Å3_per_atom": 16.33, "magnetic_order": "none", "formation_energy_with_spin_orbit_eV_per_atom": -0.608, "band_gap_with_spin_orbit_eV": 0.0, "states_at_fermi_level_with_spin_orbit_per_eV_per_atom": 0.28, "dimensions_of_bonding": 3, "is_polar": false, "nearest_neighbours_Å": {"Mg–Pd": 2.67, "Mg–Au": 2.76}, "neighbours": {"Mg1": "6 Pd at 2.67 to 2.96 Å, 3 Au (2 at 2.77 and 1 at 2.86 Å) and 3 Mg (1 at 2.81 and 2 at 3.04 Å) [cuboctahedron]", "Mg2": "4 Pd (1 at 2.74, 2 at 2.75 and 1 at 2.85 Å), 4 Au (2 at 2.76, 1 at 2.78 and 1 at 2.82 Å) and 4 Mg (2 at 3.03 and 2 at 3.04 Å) [cuboctahedron]", "Pd1": "8 Mg (4 at 2.75, 2 at 2.83 and 2 at 2.85 Å) and 4 Au at 3.01 Å [cuboctahedron]", "Pd2": "6 Mg at 2.67 to 2.96 Å, 3 Pd (1 at 2.77 and 2 at 2.89 Å) and 3 Au (1 at 2.93 and 2 at 2.94 Å) [cuboctahedron]", "Au": "7 Mg at 2.76 to 2.86 Å and 5 Pd (1 at 2.93, 2 at 2.94 and 2 at 3.01 Å) [cuboctahedron]"}, "lowest_mixture_of_other_formulas": [{"formula": "Mg2PdAu", "space_group": "Fm-3m", "share_of_atoms": 0.444, "formation_energy_eV_per_atom": -0.668, "structure_is_from": "the Materials Project"}, {"formula": "MgPd", "space_group": "Pm-3m", "share_of_atoms": 0.333, "formation_energy_eV_per_atom": -0.717, "structure_is_from": "the Materials Project"}, {"formula": "MgPdAu2", "space_group": "P4/mmm", "share_of_atoms": 0.222, "formation_energy_eV_per_atom": -0.536, "structure_is_from": "Alexandria"}], "energy_above_that_mixture_meV_per_atom": 51}, "notes_on_the_results": {"notes": ["No lower state came from starting with parallel spins."]}, "run_times": {"relaxation_and_ground_state": ["The learned potential PET-MAD, first guess at the structure, which DFT may not use (9 atoms): 10 s on 4 vCPUs (AMD EPYC).", "r²SCAN single point, 2 runs (9 atoms): 13 s (72 k-points, spin-polarised) and 13 s (288 k-points, light settings) on 4 vCPUs (AMD EPYC).", "r²SCAN single point, 3 runs (9 atoms): from 6 s (288 k-points, spin-polarised, light settings) to 10 s (588 k-points) on 16 vCPUs (AMD EPYC), summing to 26 s.", "r²SCAN relaxation, 2 runs (9 atoms, 6 steps): 9 s (288 k-points) and 17 s (588 k-points) on 16 vCPUs (AMD EPYC).", "r²SCAN single point with band energies (9 atoms, 300 k-points, bands at 390 k-points): 16 s on 16 vCPUs (AMD EPYC).", "r²SCAN single point with density of states (9 atoms, 144 k-points, 1,152-point k-mesh for the density of states): 9 s on 16 vCPUs (AMD EPYC).", "r²SCAN+SOC single point with density of states (9 atoms, 144 k-points, 1,152-point k-mesh for the density of states): 30 s on 16 vCPUs (AMD EPYC).", "Together these used 31 vCPU-minutes."]}}